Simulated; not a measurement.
{"formula": "Y2Au2Zn", "space_group": "P4/mbm", "property": "plasma frequency and Fermi velocity", "method": {"name": "r²SCAN", "program": "The DFT code and BoltzTraP2 26.3.1", "known_error": "In our tests on 28 metals, its plasma frequencies missed the measured ones by 13% in the median and were mostly too high, most of all in the magnets Fe and FeSn, at 1.7 and 2.6 times the measured."}, "notes": ["BoltzTraP2 interpolated the bands from 616 irreducible k-points. The sums over the Fermi surface are at 300 K, without spin–orbit coupling. The plasma frequency is Drude's, unscreened. All electrons are taken to have one mean free path λ, which isn't calculated. Correlations that make electrons heavier are left out."], "values": {"plasma_frequency_eV": 4.45, "rms_fermi_velocity_1e5_m_per_s": 4.56, "resistivity_times_mean_free_path_1e-16_ohm_m2": 12.5, "lowest_plasma_frequency_eV": 3.97, "highest_plasma_frequency_eV": 5.29, "resistivity_times_mean_free_path_along_best_axis_1e-16_ohm_m2": 7.92, "resistivity_times_mean_free_path_along_worst_axis_1e-16_ohm_m2": 17.5}, "structure": {"cell": {"a": 7.705, "c": 3.802}, "sites": [["Y", "4g", 0.1714, 0.6714, 0], ["Au", "4h", 0.3685, 0.8685, 0.5], ["Zn", "2b", 0, 0, 0.5]], "relaxed_in": "r²SCAN", "starting_structure": "a calculated one from the Alexandria database"}, "ground_state": {"method": "r²SCAN", "program": "dft", "energy_above_hull_meV_per_atom": 97, "magnetic_order": "none"}, "notes_on_the_results": {"notes": ["The plasma frequency is 3.97 eV in the ab plane and 5.29 along c, with a root mean square of 4.45. On their own k-mesh, these sums have 0.83 states per eV and atom at the Fermi level.", "The resistivity times λ is 17.5 × 10⁻¹⁶ Ω m² in the ab plane and 7.92 along c, with a harmonic mean of 12.5."]}, "run_times": {"this_property": ["r²SCAN single point with band energies (10 atoms, 192 k-points, bands at 48 k-points): 19 s on 4 vCPUs (AMD EPYC).", "r²SCAN single point with band energies, 6 runs (10 atoms, 192 k-points): from 9 s (bands at 105 k-points) to 26 s (bands at 320 k-points) on 16 vCPUs, summing to 96 s.", "BoltzTraP2, band interpolation and Boltzmann transport, 4 runs (10 atoms, 10 bands): from 6 s (48 irreducible k-points) to 12 s (616 irreducible k-points) on 4 vCPUs (Intel Xeon), summing to 35 s.", "Together these used 29 vCPU-minutes."]}}